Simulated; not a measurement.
{"formula": "Ti3GeO7", "space_group": "P2_1/m", "property": "infrared spectrum", "method": {"name": "r²SCAN+U (U = 1.4 eV on Ti), from the harmonic vibrations at Γ and the Born charges", "program": "dft", "known_error": "In our tests of r²SCAN on 200 measured infrared and Raman lines of 41 crystals, half of the frequencies were within 1.6% and nine in ten within 7%, soft ones worst, but no intensity was compared with a measurement."}, "notes": ["By symmetry, the optical modes are 22Ag + 11Bg, seen in Raman spectra alone; and 10Au + 20Bu, seen in infrared spectra alone.", "Only a few kinds of bond are examined in naming a mode's motion, so it may also stretch others.", "The lines are at their harmonic, transverse frequencies, and a negative one is imaginary. Stability away from Γ wasn't calculated. Intensities are areas, averaged over directions and for a mole of the formula as it's written. A relative one has the largest as 100, and is null where symmetry forbids the line. Brackets give the direction of the field that is absorbed. Only the main shares of the kinetic energy are given.", "The remaining notes are on the crystal's structure and ground state.", "In our tests on oxides, the gap in r²SCAN with a U missed measured ones by 0.5 eV on average, and was about as often too wide as too narrow."], "caution": "Some of these results are doubtful; see the notes after them.", "structure": {"cell": {"a": 6.537, "b": 3.753, "c": 10.677, "beta": 96.82}, "sites": [["Ti", "2e", 0.0502, 0.25, 0.3936], ["Ti", "2e", 0.193, 0.25, 0.0642], ["Ti", "2e", 0.7417, 0.25, 0.1603], ["Ge", "2e", 0.4714, 0.25, 0.6206], ["O", "2e", 0.0639, 0.25, 0.2171], ["O", "2e", 0.2438, 0.25, 0.8803], ["O", "2e", 0.3475, 0.25, 0.4555], ["O", "2e", 0.4539, 0.25, 0.1275], ["O", "2e", 0.7451, 0.25, 0.334], ["O", "2e", 0.8565, 0.25, 0.9827], ["O", "2e", 0.9681, 0.25, 0.5738]], "relaxed_in": "r²SCAN+U (U = 1.4 eV on Ti)", "starting_structure": "a guess, made by putting other elements into another crystal's structure, and relaxing or resizing it with learned potentials"}, "values": {"infrared_active_lines": 30, "strongest_line_cm-1": null, "as_calculated_for_the_unstable_structure": {"strongest_line_cm-1": 441, "its_intensity_km_per_mol": 4310, "total_intensity_km_per_mol": 21452, "highest_polar_longitudinal_frequency_cm-1": 960, "lines": [{"frequency_cm-1": -160, "symmetry": "Au (∥ b)", "relative_intensity": 21, "raman_active": false, "kinetic_energy": "Ge 58%, O 39%"}, {"frequency_cm-1": -151, "symmetry": "Bg", "relative_intensity": null, "raman_active": true, "kinetic_energy": "Ge 77%, O 23%"}, {"frequency_cm-1": 43, "symmetry": "Ag", "relative_intensity": null, "raman_active": true, "kinetic_energy": "Ge 88%"}, {"frequency_cm-1": 51, "symmetry": "Bu (⊥ b)", "relative_intensity": 13, "raman_active": false, "kinetic_energy": "Ge 69%, O 18%"}, {"frequency_cm-1": 92, "symmetry": "Au (∥ b)", "relative_intensity": 0, "raman_active": false, "kinetic_energy": "Ti 59%, O 32%"}, {"frequency_cm-1": 116, "symmetry": "Bu (⊥ b)", "relative_intensity": 1, "raman_active": false, "kinetic_energy": "Ti 43%, Ge 31%, O 25%"}, {"frequency_cm-1": 134, "symmetry": "Ag", "relative_intensity": null, "raman_active": true, "kinetic_energy": "Ti 57%, O 41%"}, {"frequency_cm-1": 135, "symmetry": "Bg", "relative_intensity": null, "raman_active": true, "kinetic_energy": "Ti 80%, O 17%"}, {"frequency_cm-1": 155, "symmetry": "Au (∥ b)", "relative_intensity": 8, "raman_active": false, "kinetic_energy": "Ti 55%, O 36%"}, {"frequency_cm-1": 159, "symmetry": "Bu (⊥ b)", "relative_intensity": 8, "raman_active": false, "kinetic_energy": "O 63%, Ge 23%"}, {"frequency_cm-1": 165, "symmetry": "Bg", "relative_intensity": null, "raman_active": true, "kinetic_energy": "Ti 94%"}, {"frequency_cm-1": 170, "symmetry": "Ag", "relative_intensity": null, "raman_active": true, "kinetic_energy": "Ti 46%, O 29%, Ge 24%"}, {"frequency_cm-1": 179, "symmetry": "Ag", "relative_intensity": null, "raman_active": true, "kinetic_energy": "O 50%, Ti 30%, Ge 20%"}, {"frequency_cm-1": 193, "symmetry": "Au (∥ b)", "relative_intensity": 15, "raman_active": false, "kinetic_energy": "Ti 78%, O 20%"}, {"frequency_cm-1": 196, "symmetry": "Ag", "relative_intensity": null, "raman_active": true, "kinetic_energy": "Ti 50%, O 29%, Ge 21%"}, {"frequency_cm-1": 200, "symmetry": "Bg", "relative_intensity": null, "raman_active": true, "kinetic_energy": "Ti 69%, O 31%"}, {"frequency_cm-1": 216, "symmetry": "Bu (⊥ b)", "relative_intensity": 12, "raman_active": false, "kinetic_energy": "O 68%, Ti 31%"}, {"frequency_cm-1": 220, "symmetry": "Bg", "relative_intensity": null, "raman_active": true, "kinetic_energy": "O 79%"}, {"frequency_cm-1": 221, "symmetry": "Ag", "relative_intensity": null, "raman_active": true, "kinetic_energy": "O 65%, Ti 34%"}, {"frequency_cm-1": 248, "symmetry": "Bg", "relative_intensity": null, "raman_active": true, "kinetic_energy": "O 75%, Ti 25%"}, {"frequency_cm-1": 253, "symmetry": "Au (∥ b)", "relative_intensity": 7, "raman_active": false, "kinetic_energy": "O 80%, Ti 20%"}, {"frequency_cm-1": 254, "symmetry": "Bu (⊥ b)", "relative_intensity": 14, "raman_active": false, "kinetic_energy": "O 59%, Ti 39%"}, {"frequency_cm-1": 258, "symmetry": "Au (∥ b)", "relative_intensity": 16, "raman_active": false, "kinetic_energy": "O 90%"}, {"frequency_cm-1": 261, "symmetry": "Bu (⊥ b)", "relative_intensity": 49, "raman_active": false, "kinetic_energy": "Ti 57%, O 39%"}, {"frequency_cm-1": 263, "symmetry": "Ag", "relative_intensity": null, "raman_active": true, "kinetic_energy": "Ti 61%, O 33%"}, {"frequency_cm-1": 276, "symmetry": "Bg", "relative_intensity": null, "raman_active": true, "kinetic_energy": "O 86%"}, {"frequency_cm-1": 284, "symmetry": "Ag", "relative_intensity": null, "raman_active": true, "kinetic_energy": "O 76%, Ti 22%"}, {"frequency_cm-1": 290, "symmetry": "Au (∥ b)", "relative_intensity": 14, "raman_active": false, "kinetic_energy": "O 90%"}, {"frequency_cm-1": 292, "symmetry": "Bu (⊥ b)", "relative_intensity": 31, "raman_active": false, "kinetic_energy": "O 75%, Ti 25%"}, {"frequency_cm-1": 294, "symmetry": "Bg", "relative_intensity": null, "raman_active": true, "kinetic_energy": "O 94%"}, {"frequency_cm-1": 303, "symmetry": "Bu (⊥ b)", "relative_intensity": 3, "raman_active": false, "kinetic_energy": "O 63%, Ti 36%"}, {"frequency_cm-1": 309, "symmetry": "Bu (⊥ b)", "relative_intensity": 34, "raman_active": false, "kinetic_energy": "O 75%, Ti 24%"}, {"frequency_cm-1": 316, "symmetry": "Ag", "relative_intensity": null, "raman_active": true, "kinetic_energy": "O 76%, Ti 21%"}, {"frequency_cm-1": 330, "symmetry": "Ag", "relative_intensity": null, "raman_active": true, "kinetic_energy": "O 85%"}, {"frequency_cm-1": 335, "symmetry": "Bu (⊥ b)", "relative_intensity": 19, "raman_active": false, "kinetic_energy": "O 55%, Ti 41%"}, {"frequency_cm-1": 358, "symmetry": "Ag", "relative_intensity": null, "raman_active": true, "kinetic_energy": "O 55%, Ti 31%"}, {"frequency_cm-1": 378, "symmetry": "Ag", "relative_intensity": null, "raman_active": true, "kinetic_energy": "O 72%, Ti 22%"}, {"frequency_cm-1": 379, "symmetry": "Bu (⊥ b)", "relative_intensity": 9, "raman_active": false, "kinetic_energy": "O 83%, Ti 17%"}, {"frequency_cm-1": 404, "symmetry": "Ag", "relative_intensity": null, "raman_active": true, "kinetic_energy": "Ti 53%, O 44%"}, {"frequency_cm-1": 416, "symmetry": "Bu (⊥ b)", "relative_intensity": 2, "raman_active": false, "kinetic_energy": "O 65%, Ti 34%"}, {"frequency_cm-1": 419, "symmetry": "Ag", "relative_intensity": null, "raman_active": true, "kinetic_energy": "O 60%, Ti 39%", "motion": "stretches Ti–O"}, {"frequency_cm-1": 434, "symmetry": "Au (∥ b)", "relative_intensity": 1, "raman_active": false, "kinetic_energy": "O 90%", "motion": "stretches Ti–O"}, {"frequency_cm-1": 441, "symmetry": "Au (∥ b)", "relative_intensity": 100, "raman_active": false, "kinetic_energy": "O 91%", "motion": "stretches Ti–O"}, {"frequency_cm-1": 446, "symmetry": "Bu (⊥ b)", "relative_intensity": 11, "raman_active": false, "kinetic_energy": "O 55%, Ti 44%"}, {"frequency_cm-1": 448, "symmetry": "Ag", "relative_intensity": null, "raman_active": true, "kinetic_energy": "O 95%"}, {"frequency_cm-1": 451, "symmetry": "Bu (⊥ b)", "relative_intensity": 26, "raman_active": false, "kinetic_energy": "O 87%", "motion": "stretches Ti–O"}, {"frequency_cm-1": 455, "symmetry": "Ag", "relative_intensity": null, "raman_active": true, "kinetic_energy": "O 92%"}, {"frequency_cm-1": 470, "symmetry": "Bg", "relative_intensity": null, "raman_active": true, "kinetic_energy": "O 92%", "motion": "stretches Ti–O"}, {"frequency_cm-1": 485, "symmetry": "Ag", "relative_intensity": null, "raman_active": true, "kinetic_energy": "O 83%, Ti 17%"}, {"frequency_cm-1": 500, "symmetry": "Bu (⊥ b)", "relative_intensity": 6, "raman_active": false, "kinetic_energy": "O 87%"}, {"frequency_cm-1": 528, "symmetry": "Bu (⊥ b)", "relative_intensity": 16, "raman_active": false, "kinetic_energy": "O 70%, Ti 23%"}, {"frequency_cm-1": 532, "symmetry": "Ag", "relative_intensity": null, "raman_active": true, "kinetic_energy": "O 58%, Ti 42%"}, {"frequency_cm-1": 580, "symmetry": "Ag", "relative_intensity": null, "raman_active": true, "kinetic_energy": "O 91%", "motion": "stretches Ti–O"}, {"frequency_cm-1": 601, "symmetry": "Au (∥ b)", "relative_intensity": 0, "raman_active": false, "kinetic_energy": "O 98%", "motion": "stretches Ti–O"}, {"frequency_cm-1": 609, "symmetry": "Bu (⊥ b)", "relative_intensity": 14, "raman_active": false, "kinetic_energy": "O 82%, Ti 17%", "motion": "stretches Ti–O"}, {"frequency_cm-1": 612, "symmetry": "Bg", "relative_intensity": null, "raman_active": true, "kinetic_energy": "O 100%", "motion": "stretches Ti–O"}, {"frequency_cm-1": 646, "symmetry": "Ag", "relative_intensity": null, "raman_active": true, "kinetic_energy": "O 88%", "motion": "stretches Ti–O"}, {"frequency_cm-1": 656, "symmetry": "Bg", "relative_intensity": null, "raman_active": true, "kinetic_energy": "O 99%", "motion": "stretches Ti–O"}, {"frequency_cm-1": 663, "symmetry": "Bu (⊥ b)", "relative_intensity": 7, "raman_active": false, "kinetic_energy": "O 83%", "motion": "stretches Ti–O"}, {"frequency_cm-1": 699, "symmetry": "Bu (⊥ b)", "relative_intensity": 11, "raman_active": false, "kinetic_energy": "O 86%", "motion": "stretches Ti–O"}, {"frequency_cm-1": 772, "symmetry": "Ag", "relative_intensity": null, "raman_active": true, "kinetic_energy": "O 83%, Ti 16%", "motion": "stretches Ti–O"}, {"frequency_cm-1": 859, "symmetry": "Ag", "relative_intensity": null, "raman_active": true, "kinetic_energy": "O 87%", "motion": "stretches Ti–O"}, {"frequency_cm-1": 860, "symmetry": "Bu (⊥ b)", "relative_intensity": 29, "raman_active": false, "kinetic_energy": "O 92%", "motion": "stretches Ti–O"}]}}, "ground_state": {"method": "r²SCAN+U", "program": "dft", "energy_above_hull_meV_per_atom": 83, "magnetic_order": "none"}, "notes_on_the_results": {"notes": ["No line or strength counts as a value, since the structure is unstable.", "The Born charges, as means over directions and each element's atoms, are 5.93 for Ti, 3.15 for Ge and −2.99 for O. A line's dipole needn't follow from the mean Born charges, since their principal values run from 2.36 to 3.80 for Ge and from −6.19 to −1.07 for O.", "An imaginary frequency means that in r²SCAN+U the crystal would distort along that vibration. Moving the atoms along the vibration at 160i cm⁻¹ would lower the space group to P2_1."]}, "run_times": {"this_property": ["r²SCAN+U DFPT Γ-point phonons, permittivity and Born charges with their ground state (22 atoms, 60 k-points, further k-points of its own for the field's response): 81 s on 16 vCPUs (AMD EPYC)."]}}